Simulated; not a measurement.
{"formula": "CoIr7", "space_group": "Fm-3m", "property": "optical response and colour of a metal", "method": {"name": "r²SCAN", "program": "dft", "known_error": "In our tests on 21 metals, its reflectance near 633 nm missed the measured one by 4 percentage points in the median, but by 19 to 28 in copper, TiN and AuAl₂, and in an earlier test by 38 in VN."}, "notes": ["The spectrum is that of independent particles, without local fields or spin–orbit coupling. The free electrons' damping isn't calculated, but taken as 0.1 eV. The transitions between bands are smeared by 0.1 eV, and their lifetimes, which would smooth peaks and dips, are left out.", "A reflectance is a flat surface's at normal incidence, and the colour is that of its mirror reflection in daylight. They and ε are means over polarisations. The film is free-standing and has that mean ε, and the sunlight is AM1.5G. The sphere is far smaller than the wavelength, and a value for a range is a mean over photon energy.", "These are the figures of the magnetic order that is given, and can change much with that order. The plasma energy and colour can be far off if the moments are false.", "The lowest plasmon is taken as the first energy at which ε₁ rises through zero with an ε₂ under 2, or under 5 if that zero is sharp.", "The remaining notes are on the crystal's structure and ground state.", "r²SCAN puts the magnetic metals Cr, Fe and Co too low in energy beside many of their compounds, so one that has been made can seem unstable, most of all where that element is among its competing phases.", "r²SCAN can give a metal moments that are too large, or that the real one lacks, and can choose the wrong order."], "caution": "The crystal's structure or ground state is in some doubt; see the notes after the results.", "structure": {"cell": {"a": 7.643}, "sites": [["Co", "4a", 0, 0, 0], ["Ir", "4b", 0.5, 0.5, 0.5], ["Ir", "24d", 0, 0.25, 0.25]], "relaxed_in": "r²SCAN", "starting_structure": "a calculated one from the Alexandria database"}, "values": {"unscreened_plasma_energy_of_free_electrons_eV": 8.38, "lowest_plasmon_eV": null, "interband_onset_eV": null, "reflectance_percent": {"450 nm": 74, "550 nm": 72, "633 nm": 74, "650 nm": 74}, "permittivity_at_633_nm": {"ε1": -21, "ε2": 36}, "interband_ε2": {"0.5 eV": 138, "0.75 eV": 82, "1 eV": 56, "1.25 eV": 44, "1.5 eV": 41, "2 eV": 34, "3 eV": 17, "5 eV": 8.4}, "plasmonic_quality_−ε1/ε2_at_633_nm": 0.59, "colour_CIELAB": {"L*": 88, "a*": 1, "b*": 0, "C*": 1}, "sunlight_absorbed_by_an_opaque_piece_percent": 22, "daylight_through_a_10_nm_film_percent": 10, "absorption_of_a_small_sphere_in_water_um2_per_um3": {"400 to 700 nm": 7.8, "700 to 1350 nm": 2.1}, "mean_interband_ε2_from_800_to_2500_nm": 66}, "ground_state": {"method": "r²SCAN", "program": "dft", "energy_above_hull_meV_per_atom": 1, "magnetic_order": "ferromagnetic", "kind_of_order_is_decided_in_this_method": false}, "notes_on_the_results": {"notes": ["The mean ε₁ first rises through zero at 8.01 eV, but with an ε₂ of 3.3 that is too damped to count as a plasmon. With such a loss a zero counts only if its width is under a fifth of its energy, and this one's width is 3.06 eV. The mean ε has no plasmon up to 24 eV.", "The mean ε₂ of the transitions between bands is already over 1 at 0.3 eV, the lowest energy that is looked at, so no onset is given.", "The absorption of a small sphere of it in water has no strong, clear peak between 0.5 and 5 eV, but rises to 46 μm² per μm³ by 5 eV. The sphere's plasmon needs ε₁ near −3.5 and a small ε₂.", "The remaining notes are on the crystal's structure and ground state.", "The magnetic order is undecided, since the lowest states are too close to rank with confidence."]}, "run_times": {"this_property": ["r²SCAN single point with independent-particle optics (8 atoms, 9×9×9 k-mesh, 76 empty bands, spin-polarised): 17 min on 4 vCPUs (AMD EPYC)."]}}